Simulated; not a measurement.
{"formula": "Li5TaO5", "space_group": "C2/m", "property": "point defect", "of": {"defect": "N on O's site", "site": ["O", "2d", 0, 0.5, 0.5]}, "method": {"name": "r²SCAN supercell at one k-point, searched from several starting structures in PBEsol, relaxed in VASP, given its energies by single points in our DFT code, corrected for its size, and set against HSE06's band edges", "program": "VASP 6.6.1 for the supercells' structures, with our DFT code for their energies, our DFT code for the band edges and the permittivity, and pydefect 0.10.1 for the correction", "known_error": "Twenty-four acceptors' levels were 0.26 eV from measured ones on average, and mostly too deep; formation energies were 0.5 eV off for Schottky and Frenkel pairs, nearly all in halides, and a like calculation of neutral oxygen vacancies was 0.8 eV off. All those tests but the oxygen vacancies' had VASP's energies for the supercells, and not our DFT code's. The cells weren't relaxed again in our DFT code, which would usually change the energies only slightly. A capture's relaxation and emission peak are more sensitive to that."}, "notes": ["Charges from +1 to −1 were calculated, in a supercell of 88 atoms whose images lie 9.7 Å apart. There, at one mean-value k-point, away from Γ, VASP relaxed twelve defect structures with PBEsol, and then, with r²SCAN, the best at each charge that the defect held. A relaxation stops, often at its first step in the second functional, once it is predicted to gain under 4 meV more in the first or 8 meV in the second, and that gain is counted. One that runs out of steps may have up to 50 meV left. The size correction (after Kumagai and Oba) uses a static permittivity of 12 to 33 by axis. Of three sites it is on the one that is lowest at a charge of −1, by 0.80 and 0.80 eV in PBEsol. Its other charges were started only there, and on another site its levels may differ.", "Each charge's spin was chosen at a k-point that splits degenerate levels, and in PBEsol unless another came close there, so a higher one may be the true one. Only the nearest neighbours are listed, so longer bonds may be left out. In such a compound of Ta, HSE06's gap may be too wide as well as too narrow, and the levels' depths err with it. The edges' error also passes into the formation energies of charged states, and of those with a shallow or localised carrier.", "The remaining notes are on the crystal's structure and ground state.", "In a wide-gap oxide of Ti, V, Nb, Ta, Mo or W, the gap in r²SCAN is typically 0 to 15% below the measured edge of absorption, by our tests."], "caution": "Some of these results are doubtful; see the notes after them.", "structure": {"cell": {"a": 9.709, "b": 3.993, "c": 5.794, "beta": 108.64}, "sites": [["Li", "2a", 0, 0, 0], ["Li", "4i", 0.2856, 0, 0.1535], ["Li", "4i", 0.3081, 0, 0.6393], ["Ta", "2c", 0, 0, 0.5], ["O", "2d", 0, 0.5, 0.5], ["O", "4i", 0.1459, 0, 0.3265], ["O", "4i", 0.1569, 0, 0.8177]], "relaxed_in": "r²SCAN", "starting_structure": "a calculated one from the Materials Project"}, "values": {"host_band_gap_eV": 5.37, "stable_charges": [1, 0, -1], "transition_levels": [{"charges": "+1/0", "above_valence_band_eV": null, "below_conduction_band_eV": null}, {"charges": "0/-1", "above_valence_band_eV": 1.8, "below_conduction_band_eV": 3.57}], "formation_energy_with_fermi_level_at_valence_band_top_eV": {"+1": null, "0": 1.94, "-1": 3.74}, "formation_energy_with_fermi_level_in_mid_gap_eV": 1.05, "growth_for_these_energies": {"favours_the_defect": "most", "chemical_potentials_from_elements_at_0_K_eV": {"N": -1.03, "O": -4.3}, "in_equilibrium_with": ["N₂ gas at 1000 K and 1 bar", "solid Li₂O from the Materials Project", "solid Li₈Ta₂O₉ (structure by analogy)", "solid LiTaN₂ from the Materials Project"]}, "unpaired_electrons": {"+1": null, "0": 1, "-1": 0}, "capture_of_a_carrier": {"charge_before": 0, "captures": "electron", "zero_phonon_line_eV": 3.57, "relaxation_energy_eV": 1.36, "mean_phonon_energy_meV": 65, "huang_rhys_factor": 21.1, "classical_barrier_to_nonradiative_capture_eV": 0.89, "emission_peak_if_radiative_eV": 2.21, "emission_width_at_300_K_eV": 0.76}}, "ground_state": {"method": "r²SCAN", "program": "our DFT code", "energy_above_hull_meV_per_atom": 4, "magnetic_order": "none"}, "notes_on_the_results": {"notes": ["Aligned by the mean electrostatic potential, HSE06's valence-band top lies 0.76 eV below r²SCAN's, and its conduction-band bottom 0.30 eV above r²SCAN's, whose gap is 4.31 eV with the supercell's settings. These values leave out spin–orbit coupling, which narrows the ground state's gap by 0.05 eV. Unless it is said below, a deep level stays put while those edges move, so its depth changes by that edge's shift.", "The formation energies and levels are from single points in our DFT code with r²SCAN, at the same k-point, on the structures that VASP relaxed: the perfect cell's and the defect's at charges of +1, 0 and −1. The elements' energies are our DFT code's too, as the chemical potentials are. The structures, the spins, the orbitals that decide which states count and the relaxation that follows a capture are VASP's. So are r²SCAN's own gap and band edges above, and the energy by which the perfect crystal traps a carrier, which therefore compares only roughly with the energies here.", "At a charge of −1, it has 2 Ta at 1.93 Å and 4 Li at 2.21 to 2.32 Å, where O had 2 Ta at 2.00 Å and 4 Li at 2.25 to 2.39 Å. At a charge of 0, with one unpaired electron and 55% of the atoms' spin on one N, it has 2 Ta at 2.02 Å and 4 Li at 2.22 to 2.43 Å, where O had 2 Ta at 2.00 Å and 4 Li at 2.25 to 2.39 Å. At a charge of +1, with two unpaired electrons and 57% of the atoms' spin on one N, it has 2 Ta at 2.11 Å and 4 Li at 2.35 to 2.45 Å, where O had 2 Ta at 2.00 Å and 4 Li at 2.25 to 2.39 Å.", "These energies put the crystal 4 meV per atom above its competing phases of other formulas, which is within the functional's error, so it is taken as level with them, which narrows the chemical potentials' range or fixes them.", "At a charge of 0 the defect can capture an electron from the conduction-band bottom, which frees 3.57 eV. The atoms then move, by 2.0 amu^½ Å in mass-weighted distance, and give 1.36 eV to phonons, so the emission peaks at 2.21 eV. Of that relaxation, 0.51 eV is the correction for the cell's size, mostly for the ions' polarisation beyond it. The motion and its forces are only those within the cell. By the forces that set off that motion, the phonons' mean energy is 65 meV, and so the Huang–Rhys factor is 21. That makes the band 0.70 eV wide at half its height in the cold, and 0.76 eV at 300 K. The two states' parabolas cross 0.89 eV up, which is the classical barrier to capture without light. Any error in HSE06's gap passes into these energies. Stiff modes rule the phonons' mean energy, so the Huang–Rhys factor is a lower bound. The electron is taken from its band's edge, though by this method it first traps itself in this crystal, by 0.42 eV, which would lower the zero-phonon line by as much. In our tests in GaN, this method's emission peaks were 0.15 to 0.9 eV too low.", "N₂ and O₂ are taken as no richer than at 1000 K and 1 bar, and all else is at 0 K. With the Fermi level less than 1.63 eV below the conduction-band bottom its energy is below zero, so it would form until it had pushed the Fermi level back.", "With two or more holes, this defect may have a lower structure than the search found, since the atoms around it can then bond or move in more ways than were tried. So the values that this is likeliest to change aren't given, and the others are for the structures that were found.", "The remaining notes are on the crystal's structure and ground state.", "Learned potentials relaxed some other structures of this formula and put them higher, and DFT didn't calculate them, so one may still be lower."]}, "run_times": {"this_property": ["Our DFT code, r²SCAN single point, 5 runs: from 6 s (11 atoms, 100 k-points) to 1.8 min (88 atoms, 1 k-point, spin-polarised, charged cell) on 4 vCPUs, summing to 4.8 min.", "Our DFT code, HSE06 single point with band energies (11 atoms, 50 k-points, bands at 5 k-points): 25 s on 16 vCPUs (AMD EPYC).", "Our DFT code, r²SCAN single point with band energies (11 atoms, 240 k-points, bands at 4 k-points): 8 s on 4 vCPUs (AMD EPYC).", "Our DFT code, r²SCAN DFPT Γ-point phonons, permittivity and Born charges with their ground state (11 atoms, 100 k-points, further k-points of its own for the field's response): 19 s on 16 vCPUs (AMD EPYC).", "pydefect, finite-size charge corrections, 14 runs: 2 to 3 s each on 4 vCPUs, summing to 34 s.", "Its runs, timed or not, include those on the perfect crystal, and any on an element, but not those behind its hull of competing phases."]}}